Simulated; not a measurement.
{"fragment": "Rh(CH2CHCH2)(CO)2", "formula": "RhC5H5O2", "covered_by": "CO*, 8 in the cell, or 7.9 a nm²", "face": "Rh(111)", "about": "Part of a network of reactions for the thermal atomic layer deposition of Rh on itself. The slab was cut from the crystal at rev-vdW-DF2's lattice (a = 3.811 Å), and is 6.6 Å thick, with its lowest 50% of atoms held. In rev-vdW-DF2's tests of this slab with Cl, CO and an adatom, a finer k-mesh than the energies' moved an energy of adsorption by up to 0.01 eV (0.6%), a wider cell (where the site was the same) by 0.04 eV (2.1%), and more held layers by 0.06 eV (3.0%), where the percentages are of those energies' mean size. The clean slab has no moment in rev-vdW-DF2, but r²SCAN+rVV10 has a magnetic state that is 3 meV an atom lower, which isn't used.", "method": "Plane-wave PAW DFT in our DFT code. rev-vdW-DF2 made the structures and vibrations, from starts that learned potentials proposed, and r²SCAN+rVV10, optB88-vdW and RPBE are single points on those structures. optB88-vdW is close kin to rev-vdW-DF2, so their agreement shows little. RPBE has no dispersion, so it binds large fragments too weakly, to the slab and to each other. A star marks what is adsorbed. Energies are electronic, with no zero-point energy unless they say so. PET-MAD ran with D3 dispersion. The slab is Rh64, with its lowest 32 atoms held, in a cell of 1.01 nm² by 27.5 Å, with a dipole correction. Its k-mesh is 2×2 shifted for structures and 3×3 shifted for energies, which are extrapolated from a Gaussian smearing of 0.2 eV. Each energy had a search for lower electronic states. rev-vdW-DF2's also tested for a magnet, and the other methods have spin only where it found one. In a bond or a structure the slab's atoms are marked (s) and the layer's (l), and z is from the slab's highest atom under the layer alone. Atoms count as bonded within 1.22 times the sum of their covalent radii plus 0.1 Å, and hollows of different stacking aren't told apart. Wavenumbers are with the slab held still, so by the reduced mass the stretch of a bond to one of its atoms is too low, by up to about half where that atom is much the lighter. The layer is held still too, so the stretch of a heavy atom's bond to one of its light atoms can be several times too low. The layer's copies are spectators, and whatever the equation names is added to them. Every structure has that same count, which stay whole on the slab but are arranged anew, and its energy is taken against the layer alone, as its own search arranged it, which needn't be the lowest way. What is added can squeeze the spectators into the rest of a small cell, which can cost more than on a wide face at this coverage. Only a metal atom that is added, bare or in a complex, may bond to spectators, and not if one of its ligands is their like. Any other bond to one counts as another species, and so as another step. Whether such a layer would form, or last at a process's temperature, isn't tested here.", "the_layer_alone_in_rev-vdW-DF2": {"copies_by_their_bonds": {"C to 3 Rh": 8}}, "known_errors": ["Against 9 binding energies of H, O and small molecules on Ru, Rh and Ir, derived from measurements, the mean absolute error was 0.33 eV (29% of the mean size) in rev-vdW-DF2, 0.49 (43%) in r²SCAN+rVV10, 0.33 (29%) in optB88-vdW and 0.29 (25%) in RPBE. In rev-vdW-DF2, all of them were too strong. RPBE's error is mostly that of NH₃ and two alkanes, which it binds too weakly or not at all. In rev-vdW-DF2, 7 differences between them of over 0.2 eV (0.61 on average) were 25% off, and 100% had the right sign. So rev-vdW-DF2 missed our pass mark (0.2 eV and 25%, with differences under 50% off and 85% right in sign). Trends between faces are barely tested. No measured case had a halogen, a precursor or a large ligand, or was on Mo or a compound.", "In all 26 whole reactions that were checked against tabulated enthalpies (of metal halides, carbonyls and RuO₄), all four methods put the way from the gaseous precursor to the film too far uphill, by a mean 1.6 to 1.9 eV a molecule (47% to 57% of the mean size). Their spread doesn't show this error, and how it's shared among the steps is unknown.", "That check is of clean faces. Among spectators only two values were checked, water's binding among O on Ru and CO's barrier to burning among O on Rh (with 0.44 of a layer, against the measured 0.5), and the mean absolute error was 0.18 eV (20% of the mean size) in rev-vdW-DF2, 0.33 (37%) in r²SCAN+rVV10, 0.18 (21%) in optB88-vdW and 0.27 (30%) in RPBE. These are too few for a pass.", "A lower arrangement may exist. A fragment that is no step's reactant has seldom had such a start.", "Of 161 random states and tops on covered faces, a search twice as long from another seed found one lower by over 0.1 eV for 29 (18%), by 1.12 eV at most, and only a higher one for 25. It found one for 1 of the 2 that had none.", "In 14 random cases with no spin in the narrower cells, VASP's r²SCAN+rVV10 gave the saddles' heights over their two ends within 0.008 eV of this program's on average (1.0% of their mean size), and 0.04 eV at worst."], "search": "The learned potential PET-MAD relaxed 56 starts, and then 48 changes to the lowest. The starts brought the free molecule down onto the layer or into a hole in it, or took its poses from the clean face, so a lower form may lie behind a barrier. Some were set aside, as it bonded to a spectator (9 starts). Another learned potential relaxed the lowest again. DFT relaxed 5 of the proposed structures.", "reaction": "Rh(CH2CHCH2)(CO)2(g) → Rh(CH2CHCH2)(CO)2*", "its_energy_eV": {"covered": {"rev-vdW-DF2": -2.18, "r²SCAN+rVV10": -2.83, "optB88-vdW": -2.2, "RPBE": 0.5, "range": "3.33 eV, 173% of their mean size (0.65 eV without RPBE)", "signs": "differ, but only by RPBE's"}, "clean": {"rev-vdW-DF2": -3.27, "r²SCAN+rVV10": -3.78, "optB88-vdW": -3.25, "RPBE": -1.63}}, "rise_from_the_clean_face_eV": {"rev-vdW-DF2": 1.08, "r²SCAN+rVV10": 0.96, "optB88-vdW": 1.05, "RPBE": 2.12, "range": "1.16 eV, 89% of their mean size (0.12 eV without RPBE)", "signs": "agree"}, "entrance": "PET-MAD pressed the molecule through the layer onto the slab and lifted it off in several ways, and DFT relaxed only the highest point of the lowest one or two, with the height of its centre held and springs that keep its bonds from stretching far, which can raise it. A point whose layer then moved by over 0.8 Å is passed over, so the easiest way in may be lower. It lay 1.9 Å from the slab, and at -0.41 eV against the free molecule in rev-vdW-DF2. So no clear barrier over the gas was seen, but the potential may hide one further in. The layer moved by up to 0.4 Å in that relaxation, so a point further in may lie higher.", "in_rev-vdW-DF2": {"bonded": "Rh to 3 Rh; C to 1 Rh (×2)", "bonded_on_the_clean_face": "Rh to 3 Rh; C to 1 Rh (×2)", "bonds_to_the_slab_Å": {"Rh1–Rh(s)": [2.71, 2.79, 2.79], "C10–Rh(s)": [1.97], "C12–Rh(s)": [1.98]}, "own_bonds_Å": {"Rh1–C2": 2.22, "Rh1–C5": 2.21, "C2–C5": 1.41, "Rh1–C7": 2.25, "C5–C7": 1.41, "Rh1–C10": 2.04, "C10–O11": 1.17, "Rh1–C12": 2.01, "C12–O13": 1.18}, "bader_charge_e": 0.33, "bader_charges_e": {"Rh1": 0.45, "C2": -0.09, "C5": -0.04, "C7": -0.09, "C10": 0.87, "O11": -1.07, "C12": 0.86, "O13": -1.07}, "work_function_eV": {"the_layer_alone": 7.17, "with_it": 5.84}, "wavenumbers_cm-1": "75 81 94 128 133 148 165 184 247 255 294 338 358 372 410 421 440 462 495 552 755 762 905 972 982 1003 1022 1208 1228 1387 1463 1498 1819 1843 3056 3064 3077 3157 3165", "to_the_nearest_spectators_Å": ["H4–O(l) 2.49", "H3–O(l) 2.52", "H9–O(l) 2.52"], "structure_Å": "Rh1 0.00 0.00 2.28; C2 0.94 -0.90 4.08; H3 1.93 -0.44 4.00; H4 0.92 -1.99 4.14; C5 -0.18 -0.14 4.47; H6 -1.10 -0.64 4.78; C7 -0.20 1.23 4.15; H8 0.73 1.80 4.08; H9 -1.11 1.80 4.26; C10 -1.95 0.52 1.99; O11 -2.80 0.59 2.79; C12 -0.74 -1.84 1.97; O13 -1.29 -2.55 2.73; Rh(s) -0.23 -1.68 0.06; Rh(s) -1.56 0.64 0.06; Rh(s) 1.14 0.64 -0.10; O(l) 2.37 -3.30 2.60; O(l) 3.95 -0.99 2.58; O(l) -1.48 3.58 2.51"}, "run_times": ["a search for a fragment's layers with the learned potential PET-MAD (104 atoms): 1,546 s on 16 vCPUs (AMD EPYC).", "anneals by molecular dynamics, and relaxations with a learned potential, and not DFT (80 atoms): 103 s on one shared H100.", "relaxations with a learned potential, and not DFT, 2 runs (80 to 93 atoms): 1 s each on one shared H100.", "rev-vdW-DF2 relaxation of a slab in our DFT code, 9 runs (80 to 93 atoms): 43 to 638 s each on 16 vCPUs (AMD EPYC, Intel Xeon).", "rev-vdW-DF2 single point on a slab in our DFT code, with a search for lower electronic states, 6 runs (80 to 93 atoms): 28 to 594 s each on 16 vCPUs (AMD EPYC, Intel Xeon).", "a search for a fragment's poses with the learned potential PET-MAD (77 atoms): 1,433 s on 16 vCPUs (AMD EPYC).", "a search for a fragment's poses among spectators with the learned potential PET-MAD (93 atoms): 769 s on 16 vCPUs (AMD EPYC).", "r²SCAN+rVV10 single point on a slab in our DFT code, with a search for lower electronic states, 4 runs (80 to 93 atoms): 123 to 394 s each on 16 vCPUs (AMD EPYC, Intel Xeon).", "optB88-vdW single point on a slab in our DFT code, with a search for lower electronic states, 4 runs (80 to 93 atoms): 46 to 158 s each on 16 vCPUs (AMD EPYC, Intel Xeon).", "RPBE single point on a slab in our DFT code, with a search for lower electronic states, 4 runs (80 to 93 atoms): 36 to 141 s each on 16 vCPUs (AMD EPYC, Intel Xeon).", "rev-vdW-DF2 force constants of an adsorbate by finite differences in our DFT code, 3 runs (93 atoms): 468 to 577 s each on 16 vCPUs (AMD EPYC).", "rev-vdW-DF2 relaxation with a molecule's height held in our DFT code, with the learned potential PET-MAD choosing the steps (93 atoms): 347 s on 16 vCPUs (Intel Xeon)."]}